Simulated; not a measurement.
{"formula": "HgZnSe2", "space_group": "Pna2_1", "property": "point defect", "of": {"defect": "interstitial Se"}, "method": {"name": "HSE06 supercell at one k-point, with the atoms held where r²SCAN+rVV10 left them after a search in PBEsol, and corrected for its size", "program": "VASP 6.6.1, with our DFT code for the band gap and the permittivities, and pydefect 0.10.1 for the correction", "known_error": "This sort of defect wasn't checked systematically, but donors' levels deeper than 0.1 eV were 0.3 eV from measured ones on average, and anion vacancies' 0.5 eV."}, "notes": ["Charges from +2 to −2 were calculated, in a supercell of 48 atoms whose images lie 9.9 Å apart. There, at one mean-value k-point, away from Γ, VASP relaxed 16 defect structures with PBEsol, and then, with r²SCAN+rVV10, the best at each charge that the defect held. A relaxation stops, often at its first step in the second functional, once it is predicted to gain under 4 meV more in the first or 8 meV in the second, and that gain is counted. One that runs out of steps may have up to 50 meV left. The size correction (after Kumagai and Oba) uses a static permittivity of 13.9 to 15.2 by axis.", "Each charge's spin was chosen at a k-point that splits degenerate levels, and in PBEsol unless another came close there, so a higher one may be the true one. Only its likeliest places were calculated, so a lower one may have been missed. Only the nearest neighbours are listed, so longer bonds may be left out.", "The remaining notes are on the crystal's structure and ground state.", "Without spin–orbit coupling, a narrow gap in r²SCAN+rVV10 of a compound of Sb, Te, Hg or Tl can be too wide as well as too narrow."], "caution": "Some of these results are doubtful; see the notes after them.", "values": {"host_band_gap_eV": 1.07, "stable_charges": [2, 1, 0], "transition_levels": [{"charges": "+2/+1", "above_valence_band_eV": 0.31, "below_conduction_band_eV": 0.76}, {"charges": "+1/0", "above_valence_band_eV": 0.39, "below_conduction_band_eV": 0.68}]}, "structure": {"cell": {"a": 7.162, "b": 8.323, "c": 6.83}, "sites": [["Hg", "4a", 0.0875, 0.1241, 0], ["Zn", "4a", 0.0788, 0.6255, 0.0027], ["Se", "4a", 0.0678, 0.6113, 0.6452], ["Se", "4a", 0.0963, 0.1387, 0.6113]], "relaxed_in": "r²SCAN+rVV10", "starting_structure": "a calculated one from the Alexandria database"}, "ground_state": {"method": "r²SCAN+rVV10", "program": "our DFT code", "energy_above_hull_meV_per_atom": 20, "magnetic_order": "none"}, "notes_on_the_results": {"notes": ["VASP then ran HSE06 on three of the defect's structures and on the perfect cell, with the atoms held. Those are the states that were stable in r²SCAN or might become so, and the hybrid hasn't tested any other charge. The valence-band top is the perfect cell's highest level, moved by r²SCAN's step from its k-point to the true top, and the gap of 1.1 eV is HSE06's by our DFT code. These values leave out spin–orbit coupling, which narrows the ground state's gap by 0.10 eV.", "As the Fermi level rises through the gap, the defect's charge goes from +2 to +1, then 0. (+2/+1) lies 0.31 eV above the valence-band top and 0.76 eV below the conduction-band bottom. (+1/0) lies 0.39 eV above the valence-band top and 0.68 eV below the conduction-band bottom. No negative state was found to be stable in the gap.", "Counting from the valence-band top, the study from r²SCAN+rVV10's energies, in the same gap, has (+2/+1) at 0.18 eV; (+1/0) at 0.34 eV.", "At a charge of 0, it has 1 Se at 2.37 Å and 2 Zn at 2.38 to 2.45 Å, and one Se atom has moved 1.4 Å away from it. At a charge of +1, with one unpaired electron and 73% of the atoms' spin on two Se, it has 1 Se at 2.34 Å and 2 Zn at 2.42 to 2.64 Å, and one Se atom has moved 1.4 Å away from it. At a charge of +2, it has 3 Se at 2.40 to 2.74 Å and 1 Hg at 2.72 Å, and one Hg atom has moved 0.8 Å away from it.", "The charge +1 is stable by only 0.04 eV, which is within this method's error, so it may not be stable at all.", "Another form of this crystal is 3 meV per atom lower, so this one may be unstable to a distortion that this supercell can't hold."]}, "run_times": {"this_property": ["Our DFT code, r²SCAN single point, 2 runs (16 atoms): 31 s (36 k-points) and 46 s (96 k-points) on 4 vCPUs (AMD EPYC).", "Our DFT code, r²SCAN single point with band energies (16 atoms, 72 k-points, bands at 93 k-points): 37 s on 16 vCPUs (AMD EPYC).", "Our DFT code, r²SCAN single point with band energies, 2 runs (16 atoms, bands at 4 k-points): 30 s (54 k-points) and 61 s (72 k-points) on 4 vCPUs (AMD EPYC).", "Our DFT code, HSE06 single point (16 atoms, 54 k-points): 2.6 min on 32 vCPUs (AMD EPYC).", "Our DFT code, r²SCAN DFPT Γ-point phonons, permittivity and Born charges with their ground state (16 atoms, 96 k-points, further k-points of its own for the field's response): 5.2 min on 16 vCPUs (AMD EPYC).", "pydefect, finite-size charge corrections, 17 runs: 2 to 3 s each on 4 vCPUs (AMD EPYC), summing to 39 s.", "Its runs, timed or not, include those on the perfect crystal, and the semilocal search for the defect's structures."]}}